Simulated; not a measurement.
{"series": "A metal's adatom takes a ligand from the terrace and desorbs (the metal and its face: Al on Al(111); the element that it takes: Br; the atoms of that element that it already has: 1; its other ligands, which are O atoms: 0)", "what_changes": "the atoms of that element on the cell's terrace", "about": "These values are gathered from the members' own records, and the series may have further members that aren't given here. A pair of members is compared in the methods that have both. The methods disagree on it if two put it in opposite orders, each by more than any stated margin, and it's otherwise too close to tell if one is within that margin. Signs are counted likewise. A percentage is null where the mean size is within the margin. Agreement between methods doesn't show that they're right.", "quantities": [{"quantity": "the barrier to the ligand's uptake, from the lowest earlier minimum, in eV", "methods_and_checks": ["Plane-wave PAW DFT on slabs in the DFT code, with no zero-point terms. A learned potential proposed the structures, r²SCAN+rVV10 converged them, and any other method is a single point on those. This sort of step hasn't been checked against measurements. In a related check of 14 measured bonds of H, O, Cl and I atoms to metals, r²SCAN+rVV10 overbound by a mean 12% (28% in the four with a halogen), where RPBE erred by 5%. RPBE has no dispersion term, so can put a state that dispersion binds, as it does a large adsorbed molecule, far too high. The methods' agreement is therefore also counted without it. Each member's path starts from just one arrangement. So a difference of several tenths of an eV, or as much as a barrier itself, may only reflect the side from which the ligand comes, or a missed path."], "members": [{"member": "1", "note": "Its own record lists a doubt. Its saddle is very loose, or another motion's. The barrier's saddle is that of the approach across the terrace, with the new bond's atoms still 3.8 Å apart.", "r²SCAN+rVV10": 0.05, "rev-vdW-DF2": 0.04, "RPBE": 0.06}, {"member": "4", "note": "Its own record lists a doubt. It counts from a form of the surface 0.10 eV below the prepared one. The barrier's saddle is that of the approach across the terrace, with the new bond's atoms still 3.8 Å apart.", "r²SCAN+rVV10": 0.02, "rev-vdW-DF2": 0.02, "RPBE": 0.03}], "agreement": {"margin": 0.03, "all methods but RPBE": {"on_each_member's_sign": {"agree": 1, "disagree": 0, "too_close_to_tell": 1}, "on_each_pair's_order": {"agree": 0, "disagree": 0, "too_close_to_tell": 1}}, "all methods": {"on_each_member's_sign": {"agree": 1, "disagree": 0, "too_close_to_tell": 1}, "on_each_pair's_order": {"agree": 0, "disagree": 0, "too_close_to_tell": 1}}, "rev-vdW-DF2 against r²SCAN+rVV10": {"on_each_member's_sign": {"agree": 1, "disagree": 0, "too_close_to_tell": 1}, "on_each_pair's_order": {"agree": 0, "disagree": 0, "too_close_to_tell": 1}, "mean_difference": -0.005, "mean_absolute_difference_as_percent_of_the_mean_size": 14.3, "mean_absolute_difference_in_changes_between_members_as_percent_of_their_mean_size": 33.3}, "RPBE against r²SCAN+rVV10": {"on_each_member's_sign": {"agree": 1, "disagree": 0, "too_close_to_tell": 1}, "on_each_pair's_order": {"agree": 0, "disagree": 0, "too_close_to_tell": 1}, "mean_difference": 0.01, "mean_absolute_difference_as_percent_of_the_mean_size": 28.6, "mean_absolute_difference_in_changes_between_members_as_percent_of_their_mean_size": 0.0}}}, {"quantity": "the reaction energy of the ligand's uptake, to the lowest adsorbed product found, in eV", "methods_and_checks": ["Plane-wave PAW DFT on slabs in the DFT code, with no zero-point terms. A learned potential proposed the structures, r²SCAN+rVV10 converged them, and any other method is a single point on those. This sort of step hasn't been checked against measurements. In a related check of 14 measured bonds of H, O, Cl and I atoms to metals, r²SCAN+rVV10 overbound by a mean 12% (28% in the four with a halogen), where RPBE erred by 5%. RPBE has no dispersion term, so can put a state that dispersion binds, as it does a large adsorbed molecule, far too high. The methods' agreement is therefore also counted without it."], "members": [{"member": "1", "note": "Its own record lists a doubt.", "r²SCAN+rVV10": -0.31, "rev-vdW-DF2": -0.27, "RPBE": -0.24}, {"member": "4", "note": "Its own record lists a doubt. It counts from a form of the surface 0.10 eV below the prepared one.", "r²SCAN+rVV10": -0.35, "rev-vdW-DF2": -0.31, "RPBE": -0.28}], "agreement": {"margin": 0.03, "all methods but RPBE": {"on_each_member's_sign": {"agree": 2, "disagree": 0}, "on_each_pair's_order": {"agree": 1, "disagree": 0}}, "all methods": {"on_each_member's_sign": {"agree": 2, "disagree": 0}, "on_each_pair's_order": {"agree": 1, "disagree": 0}}, "rev-vdW-DF2 against r²SCAN+rVV10": {"on_each_member's_sign": {"agree": 2, "disagree": 0}, "on_each_pair's_order": {"agree": 1, "disagree": 0}, "mean_difference": 0.04, "mean_absolute_difference_as_percent_of_the_mean_size": 12.1, "mean_absolute_difference_in_changes_between_members_as_percent_of_their_mean_size": 0.0}, "RPBE against r²SCAN+rVV10": {"on_each_member's_sign": {"agree": 2, "disagree": 0}, "on_each_pair's_order": {"agree": 1, "disagree": 0}, "mean_difference": 0.07, "mean_absolute_difference_as_percent_of_the_mean_size": 21.2, "mean_absolute_difference_in_changes_between_members_as_percent_of_their_mean_size": 0.0}}}, {"quantity": "the desorption energy of the lowest adsorbed product found, in eV", "methods_and_checks": ["Plane-wave PAW DFT on slabs in the DFT code, with no zero-point terms. A learned potential proposed the structures, r²SCAN+rVV10 converged them, and any other method is a single point on those. This sort of step hasn't been checked against measurements. In a related check of 14 measured bonds of H, O, Cl and I atoms to metals, r²SCAN+rVV10 overbound by a mean 12% (28% in the four with a halogen), where RPBE erred by 5%. RPBE has no dispersion term, so can put a state that dispersion binds, as it does a large adsorbed molecule, far too high. The methods' agreement is therefore also counted without it."], "members": [{"member": "1", "note": "Its own record lists a doubt.", "r²SCAN+rVV10": 2.29, "rev-vdW-DF2": 2.24, "RPBE": 1.6}, {"member": "4", "note": "Its own record lists a doubt.", "r²SCAN+rVV10": 2.33, "rev-vdW-DF2": 2.27, "RPBE": 1.48}], "agreement": {"margin": 0.03, "all methods but RPBE": {"on_each_member's_sign": {"agree": 2, "disagree": 0}, "on_each_pair's_order": {"agree": 0, "disagree": 0, "too_close_to_tell": 1}}, "all methods": {"on_each_member's_sign": {"agree": 2, "disagree": 0}, "on_each_pair's_order": {"agree": 0, "disagree": 1}}, "rev-vdW-DF2 against r²SCAN+rVV10": {"on_each_member's_sign": {"agree": 2, "disagree": 0}, "on_each_pair's_order": {"agree": 0, "disagree": 0, "too_close_to_tell": 1}, "mean_difference": -0.055, "mean_absolute_difference_as_percent_of_the_mean_size": 2.4, "mean_absolute_difference_in_changes_between_members_as_percent_of_their_mean_size": 25.0}, "RPBE against r²SCAN+rVV10": {"on_each_member's_sign": {"agree": 2, "disagree": 0}, "on_each_pair's_order": {"agree": 0, "disagree": 1}, "mean_difference": -0.77, "mean_absolute_difference_as_percent_of_the_mean_size": 33.3, "mean_absolute_difference_in_changes_between_members_as_percent_of_their_mean_size": 400.0}}}, {"quantity": "the reaction energy, to the product in the gas, in eV", "methods_and_checks": ["Plane-wave PAW DFT on slabs in the DFT code, with no zero-point terms. A learned potential proposed the structures, r²SCAN+rVV10 converged them, and any other method is a single point on those. This sort of step hasn't been checked against measurements. In a related check of 14 measured bonds of H, O, Cl and I atoms to metals, r²SCAN+rVV10 overbound by a mean 12% (28% in the four with a halogen), where RPBE erred by 5%. RPBE has no dispersion term, so can put a state that dispersion binds, as it does a large adsorbed molecule, far too high. The methods' agreement is therefore also counted without it."], "members": [{"member": "1", "note": "Its own record lists a doubt.", "r²SCAN+rVV10": 1.98, "rev-vdW-DF2": 1.97, "RPBE": 1.36}, {"member": "4", "note": "Its own record lists a doubt. It counts from a form of the surface 0.10 eV below the prepared one.", "r²SCAN+rVV10": 1.98, "rev-vdW-DF2": 1.96, "RPBE": 1.2}], "agreement": {"margin": 0.03, "all methods but RPBE": {"on_each_member's_sign": {"agree": 2, "disagree": 0}, "on_each_pair's_order": {"agree": 0, "disagree": 0, "too_close_to_tell": 1}}, "all methods": {"on_each_member's_sign": {"agree": 2, "disagree": 0}, "on_each_pair's_order": {"agree": 0, "disagree": 0, "too_close_to_tell": 1}}, "rev-vdW-DF2 against r²SCAN+rVV10": {"on_each_member's_sign": {"agree": 2, "disagree": 0}, "on_each_pair's_order": {"agree": 0, "disagree": 0, "too_close_to_tell": 1}, "mean_difference": -0.015, "mean_absolute_difference_as_percent_of_the_mean_size": 0.8, "mean_absolute_difference_in_changes_between_members_as_percent_of_their_mean_size": null}, "RPBE against r²SCAN+rVV10": {"on_each_member's_sign": {"agree": 2, "disagree": 0}, "on_each_pair's_order": {"agree": 0, "disagree": 0, "too_close_to_tell": 1}, "mean_difference": -0.7, "mean_absolute_difference_as_percent_of_the_mean_size": 35.4, "mean_absolute_difference_in_changes_between_members_as_percent_of_their_mean_size": null}}}]}